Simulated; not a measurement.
{"formula": "La2Fe2Si2N", "space_group": "C2/m", "property": "electric field gradients and quadrupole couplings", "method": {"name": "r²SCAN", "program": "dft", "known_error": "In our tests on 74 crystals, none a known magnet or with a U, 83 quadrupole couplings lay typically 10% from the measured ones, but small ones can be far off, and in four salts with nearly degenerate d orbitals Fe's Mössbauer splittings were mostly 1.6 to 3 times too large."}, "notes": ["The gradients are for atoms at rest. Vzz is the tensor's principal value of largest size. A coupling is the size of eQVzz/h, for the isotope's tabulated quadrupole moment Q (Stone, IAEA, INDC(NDS)-0833, 2021).", "The gradients are those of the magnetic state, whose order, uneven filling of the orbitals or slight distortion can give a site a gradient or an asymmetry that the structure's symmetry forbids. Where it makes a site's atoms differ, the largest is given. An NQR line leaves out the hyperfine field of that order, which would split it.", "The remaining notes are on the crystal's structure and ground state.", "r²SCAN can give a metal moments that are too large, or that the real one lacks, and can choose the wrong order."], "caution": "Some of these results are doubtful; see the notes after them.", "structure": {"cell": {"a": 11.2, "b": 3.996, "c": 7.112, "beta": 126.93}, "sites": [["La", "4i", 0.4461, 0, 0.7051], ["Fe", "4i", 0.1885, 0, 0.0807], ["Si", "4i", 0.1819, 0, 0.7401], ["N", "2a", 0, 0, 0]], "relaxed_in": "r²SCAN", "starting_structure": "a calculated one, made by putting other elements into a structure from the Materials Project or the Crystallography Open Database and relaxing it with the learned potential PET-OMat"}, "values": {"sites": {"La": {"Vzz_1e21_V_per_m2": -2.82, "asymmetry": 0.92, "isotope": "139La", "quadrupole_coupling_size_MHz": 14.0, "highest_NQR_line_MHz": 2.73}, "Fe": {"Vzz_1e21_V_per_m2": 1.01, "asymmetry": 0.98}, "Si": {"Vzz_1e21_V_per_m2": 3.18, "asymmetry": 0.48}, "N": {"Vzz_1e21_V_per_m2": -1.13, "asymmetry": 0.43, "Vzz_axis": "towards a neighbouring Fe", "isotope": "14N", "quadrupole_coupling_size_MHz": 0.56, "highest_NQR_line_MHz": 0.48}}}, "ground_state": {"method": "r²SCAN", "program": "dft", "energy_above_hull_meV_per_atom": 73, "magnetic_order": "antiferromagnetic"}, "notes_on_the_results": {"notes": ["By Löwdin's projections, N's p orbital along the axis of Vzz holds 1.41 electrons, and the two across it 1.38 each on average. These counts move charge from anions to cations, so they compare only between sites with like neighbours, and to about 0.03 electron. In our tests an imbalance of under 0.2 electron followed the gradient poorly.", "At La, Fe and Si, a coarser mesh of k-points may change the gradient by up to a quarter, or by 0.04 × 10²¹ V/m² where it is small.", "Where the asymmetry is near 1, Vzz's sign and axis say little.", "The remaining notes are on the crystal's structure and ground state.", "In its magnetic order, a distortion strains the crystal by up to 0.3% and shifts atoms by up to 0.03 Å, which is averaged out in the structure that is given."]}, "run_times": {"this_property": ["r²SCAN single point with electric field gradients, 2 runs (14 atoms, spin-polarised): 60 s (360 k-points) and 1.9 min (784 k-points) on 16 vCPUs (AMD EPYC).", "r²SCAN single point (14 atoms, 432 k-points, spin-polarised): 90 s on 16 vCPUs (AMD EPYC).", "Together these used 70 vCPU-minutes."]}}